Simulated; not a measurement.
{"material": "amorphous Hf₀.₉Dy₀.₁O₁.₉₅ on 4H-SiC", "family": "amorphous insulators on GaN and silicon carbide", "design": {"channel": "4H-SiC", "host": "Hf", "guest": "Dy", "share": 0.1, "nitrogen": 0}, "what": "one periodic stack of amorphous Hf₀.₉Dy₀.₁O₁.₉₅ and 4H-SiC(0001), with two interfaces", "formula": "Dy4Hf31C120H24O80Si120", "method": "Quenched from the melt with the learned potential PET-MAD, and partly relaxed in r²SCAN (our DFT code) with the channel's inner planes held. The barriers use this stack's line-up, HSE06 edges for the channel, and dielectric-dependent PBE0 edges for the vibrating glass. The channel is two mirrored halves, whose backs are capped with hydrogen and face each other across a gap.", "check_against_measurements": {"summary": "Barriers for holes were compared with 18 photoemission values from three groups, mostly of simple oxides on GaN. A change of insulator within one group's values was 0.63 eV off, against 1.03 eV for predicting no change, but among the metal oxides alone it was hardly better than predicting no change. Barriers for electrons failed the same check (1.6 eV off, no better than no change), and oxynitrides, the interface's own dipole and the other properties are unchecked.", "properties": {"barrier for holes": {"bar": "missed, with an error in a change of 0.63 eV, where 0.5 was allowed and predicting no change gives 1.03", "least_change_taken_as_resolved": "0.65 eV"}}, "failed": {"barrier for electrons": "an error in a change of 1.63 eV, against a bar of 0.50 and 1.60 for predicting no change"}}, "known_limit": "Against 12 measured cases on GaN and SiC, ten of this method's conduction edges were within about 0.8 eV, as often high as low. MgO's was about 3 eV too low, and that of an oxide of Al and Ti 1.5 eV too high. So a change in the barrier for electrons between insulators was no better than predicting none. Where our DFT code holds a lanthanide's 4f shell in the core, it uses pslibrary's PAW files with an added f projector. That projector was set by agreement with VASP, so a repeat in VASP isn't wholly independent.", "caveats": ["The learned potential treated Dy as Y. DFT has Dy with its 4f shell in the core, so the edges leave out any 4f levels.", "By our own rule, a cell is partly crystallised if its cations' strongest Bragg peak is over half a perfect crystal's. Glassy ones have 0.15 to 0.4 of it, and some lie between.", "The hybrid's gaps of these glasses can miss those of real films by about 2 eV either way. Silica's is 9.9 eV against a measured 8.9 (Afanas'ev and Stesmans, 2000), and MgO's barriers on GaN are 2.3 eV for holes and 0.1 for electrons, against a measured 1.2 and 2.8 (Supardan and colleagues, 2019)."], "against_photoemission": "This very pair wasn't compared. In the check's HfO₂ on 4H-SiC, the insulator's conduction edge over the channel's valence edge is 0.23 eV above one group's measured value, and the barrier for holes is 0.57 eV above one group's measured value. This design may miss by another amount.", "quench_ps": 13.8, "partly_crystallised": false, "strongest_bragg_peak_of_the_cations": 0.352, "barriers_ev": {"electrons": 0.683, "holes": 2.196}, "r2scan_gap_at_one_k_point_ev": 2.591, "largest_force_left_ev_angstrom": 0.083, "structure_from_learned_potential": {"lattice_angstrom": [[9.228, 5.328, 0.0], [-9.228, 5.328, 0.0], [0.0, 0.0, 46.723]], "sites_fractional": [["Si", 0.0037, 0.5061, 0.586], ["Si", 0.167, 0.8389, 0.5864], ["Si", 0.9936, 0.9991, 0.5872], ["Si", 0.1594, 0.3303, 0.587], ["Si", 0.3294, 0.6681, 0.5888], ["Si", 0.3295, 0.1686, 0.5856], ["Si", 0.4933, 0.4969, 0.5886], ["Si", 0.661, 0.8359, 0.5885], ["Si", 0.4955, 0.9996, 0.5853], ["Si", 0.6656, 0.3338, 0.5868], ["Si", 0.8312, 0.6636, 0.5873], ["Si", 0.8281, 0.1668, 0.5858], ["C", 0.1677, 0.6723, 0.5731], ["C", 0.3311, 0.003, 0.5724], ["C", 0.1612, 0.1654, 0.5732], ["C", 0.3282, 0.4993, 0.5745], ["C", 0.4956, 0.8322, 0.5733], ["C", 0.4986, 0.3344, 0.5735], ["C", 0.6632, 0.6664, 0.5757], ["C", 0.8291, 0.9996, 0.5734], ["C", 0.6627, 0.1667, 0.5728], ["C", 0.8327, 0.5001, 0.573], ["C", 0.9964, 0.8331, 0.5737], ["C", 0.9972, 0.3348, 0.5732], ["Si", 0.1673, 0.6679, 0.5328], ["Si", 0.3329, 0.0003, 0.5323], ["Si", 0.1655, 0.1664, 0.5327], ["Si", 0.3324, 0.5, 0.5335], ["Si", 0.4991, 0.8326, 0.533], ["Si", 0.5, 0.3338, 0.5329], ["Si", 0.6658, 0.6666, 0.5338], ["Si", 0.8324, 0.9995, 0.5329], ["Si", 0.666, 0.1667, 0.5325], ["Si", 0.8333, 0.5002, 0.5327], ["Si", 0.9992, 0.8331, 0.533], ["Si", 0.9998, 0.3337, 0.5327], ["C", 0.1667, 0.5, 0.5193], ["C", 0.3333, 0.8333, 0.5193], ["C", 0.1667, 1.0, 0.5193], ["C", 0.3333, 0.3333, 0.5193], ["C", 0.5, 0.6667, 0.5193], ["C", 0.5, 0.1667, 0.5193], ["C", 0.6667, 0.5, 0.5193], ["C", 0.8333, 0.8333, 0.5193], ["C", 0.6667, 1.0, 0.5193], ["C", 0.8333, 0.3333, 0.5193], ["C", 0.0, 0.6667, 0.5193], ["C", 0.0, 0.1667, 0.5193], ["Si", 0.1667, 0.5, 0.4787], ["Si", 0.3333, 0.8333, 0.4787], ["Si", 0.1667, 1.0, 0.4787], ["Si", 0.3333, 0.3333, 0.4787], ["Si", 0.5, 0.6667, 0.4787], ["Si", 0.5, 0.1667, 0.4787], ["Si", 0.6667, 0.5, 0.4787], ["Si", 0.8333, 0.8333, 0.4787], ["Si", 0.6667, 1.0, 0.4787], ["Si", 0.8333, 0.3333, 0.4787], ["Si", 0.0, 0.6667, 0.4787], ["Si", 0.0, 0.1667, 0.4787], ["C", 0.1667, 0.6667, 0.4652], ["C", 0.3333, 0.0, 0.4652], ["C", 0.1667, 0.1667, 0.4652], ["C", 0.3333, 0.5, 0.4652], ["C", 0.5, 0.8333, 0.4652], ["C", 0.5, 0.3333, 0.4652], ["C", 0.6667, 0.6667, 0.4652], ["C", 0.8333, 0.0, 0.4652], ["C", 0.6667, 0.1667, 0.4652], ["C", 0.8333, 0.5, 0.4652], ["C", 0.0, 0.8333, 0.4652], ["C", 0.0, 0.3333, 0.4652], ["Si", 0.1667, 0.6667, 0.4248], ["Si", 0.3333, 0.0, 0.4248], ["Si", 0.1667, 0.1667, 0.4248], ["Si", 0.3333, 0.5, 0.4248], ["Si", 0.5, 0.8333, 0.4248], ["Si", 0.5, 0.3333, 0.4248], ["Si", 0.6667, 0.6667, 0.4248], ["Si", 0.8333, 0.0, 0.4248], ["Si", 0.6667, 0.1667, 0.4248], ["Si", 0.8333, 0.5, 0.4248], ["Si", 0.0, 0.8333, 0.4248], ["Si", 0.0, 0.3333, 0.4248], ["C", 1.0, 0.5, 0.4115], ["C", 0.1667, 0.8333, 0.4115], ["C", 0.0, 0.0, 0.4115], ["C", 0.1667, 0.3333, 0.4115], ["C", 0.3333, 0.6667, 0.4115], ["C", 0.3333, 0.1667, 0.4115], ["C", 0.5, 0.5, 0.4115], ["C", 0.6667, 0.8333, 0.4115], ["C", 0.5, 1.0, 0.4115], ["C", 0.6667, 0.3333, 0.4115], ["C", 0.8333, 0.6667, 0.4115], ["C", 0.8333, 0.1667, 0.4115], ["Si", 1.0, 0.5, 0.371], ["Si", 0.1667, 0.8333, 0.371], ["Si", 0.0, 0.0, 0.371], ["Si", 0.1667, 0.3333, 0.371], ["Si", 0.3333, 0.6667, 0.371], ["Si", 0.3333, 0.1667, 0.371], ["Si", 0.5, 0.5, 0.371], ["Si", 0.6667, 0.8333, 0.371], ["Si", 0.5, 1.0, 0.371], ["Si", 0.6667, 0.3333, 0.371], ["Si", 0.8333, 0.6667, 0.371], ["Si", 0.8333, 0.1667, 0.371], ["C", 0.1667, 0.6667, 0.3575], ["C", 0.3333, 0.0, 0.3575], ["C", 0.1667, 0.1667, 0.3575], ["C", 0.3333, 0.5, 0.3575], ["C", 0.5, 0.8333, 0.3575], ["C", 0.5, 0.3333, 0.3575], ["C", 0.6667, 0.6667, 0.3575], ["C", 0.8333, 0.0, 0.3575], ["C", 0.6667, 0.1667, 0.3575], ["C", 0.8333, 0.5, 0.3575], ["C", 0.0, 0.8333, 0.3575], ["C", 0.0, 0.3333, 0.3575], ["H", 0.1667, 0.6667, 0.3346], ["H", 0.3333, 0.0, 0.3346], ["H", 0.1667, 0.1667, 0.3346], ["H", 0.3333, 0.5, 0.3346], ["H", 0.5, 0.8333, 0.3346], ["H", 0.5, 0.3333, 0.3346], ["H", 0.6667, 0.6667, 0.3346], ["H", 0.8333, 0.0, 0.3346], ["H", 0.6667, 0.1667, 0.3346], ["H", 0.8333, 0.5, 0.3346], ["H", 0.0, 0.8333, 0.3346], ["H", 0.0, 0.3333, 0.3346], ["Si", 0.9995, 0.5048, 0.0001], ["Si", 0.168, 0.8362, 0.0001], ["Si", 0.9983, 0.0029, 0.9992], ["Si", 0.169, 0.3412, 0.0011], ["Si", 0.3352, 0.669, 0.9991], ["Si", 0.3335, 0.1679, 0.0008], ["Si", 0.5001, 0.503, 0.0003], ["Si", 0.6669, 0.8366, 0.9979], ["Si", 0.5001, 0.0044, 0.0004], ["Si", 0.6696, 0.3406, 0.0003], ["Si", 0.8339, 0.6718, 0.0009], ["Si", 0.8343, 0.1706, 0.9997], ["C", 0.1678, 0.6691, 0.0129], ["C", 0.334, 0.0026, 0.0141], ["C", 0.1665, 0.1708, 0.0128], ["C", 0.3343, 0.5037, 0.0141], ["C", 0.5006, 0.837, 0.0124], ["C", 0.5005, 0.3355, 0.0131], ["C", 0.6661, 0.6705, 0.0133], ["C", 0.833, 0.0033, 0.0127], ["C", 0.668, 0.171, 0.0131], ["C", 0.8346, 0.5046, 0.0141], ["C", 0.002, 0.8387, 0.0132], ["C", 0.0002, 0.337, 0.0131], ["Si", 0.1669, 0.667, 0.0536], ["Si", 0.3335, 0.0002, 0.0542], ["Si", 0.1664, 0.1672, 0.0537], ["Si", 0.3335, 0.5008, 0.0541], ["Si", 0.5001, 0.8337, 0.0533], ["Si", 0.5002, 0.3337, 0.0538], ["Si", 0.6664, 0.6676, 0.0536], ["Si", 0.833, 0.0002, 0.0534], ["Si", 0.6669, 0.1672, 0.0538], ["Si", 0.8335, 0.5007, 0.0541], ["Si", 0.0004, 0.8345, 0.0537], ["Si", 0.9999, 0.3338, 0.0539], ["C", 0.1667, 0.5, 0.0672], ["C", 0.3333, 0.8333, 0.0672], ["C", 0.1667, 1.0, 0.0672], ["C", 0.3333, 0.3333, 0.0672], ["C", 0.5, 0.6667, 0.0672], ["C", 0.5, 0.1667, 0.0672], ["C", 0.6667, 0.5, 0.0672], ["C", 0.8333, 0.8333, 0.0672], ["C", 0.6667, 1.0, 0.0672], ["C", 0.8333, 0.3333, 0.0672], ["C", 0.0, 0.6667, 0.0672], ["C", 0.0, 0.1667, 0.0672], ["Si", 0.1667, 0.5, 0.1078], ["Si", 0.3333, 0.8333, 0.1078], ["Si", 0.1667, 1.0, 0.1078], ["Si", 0.3333, 0.3333, 0.1078], ["Si", 0.5, 0.6667, 0.1078], ["Si", 0.5, 0.1667, 0.1078], ["Si", 0.6667, 0.5, 0.1078], ["Si", 0.8333, 0.8333, 0.1078], ["Si", 0.6667, 1.0, 0.1078], ["Si", 0.8333, 0.3333, 0.1078], ["Si", 0.0, 0.6667, 0.1078], ["Si", 0.0, 0.1667, 0.1078], ["C", 0.1667, 0.6667, 0.1213], ["C", 0.3333, 0.0, 0.1213], ["C", 0.1667, 0.1667, 0.1213], ["C", 0.3333, 0.5, 0.1213], ["C", 0.5, 0.8333, 0.1213], ["C", 0.5, 0.3333, 0.1213], ["C", 0.6667, 0.6667, 0.1213], ["C", 0.8333, 0.0, 0.1213], ["C", 0.6667, 0.1667, 0.1213], ["C", 0.8333, 0.5, 0.1213], ["C", 0.0, 0.8333, 0.1213], ["C", 0.0, 0.3333, 0.1213], ["Si", 0.1667, 0.6667, 0.1617], ["Si", 0.3333, 0.0, 0.1617], ["Si", 0.1667, 0.1667, 0.1617], ["Si", 0.3333, 0.5, 0.1617], ["Si", 0.5, 0.8333, 0.1617], ["Si", 0.5, 0.3333, 0.1617], ["Si", 0.6667, 0.6667, 0.1617], ["Si", 0.8333, 0.0, 0.1617], ["Si", 0.6667, 0.1667, 0.1617], ["Si", 0.8333, 0.5, 0.1617], ["Si", 0.0, 0.8333, 0.1617], ["Si", 0.0, 0.3333, 0.1617], ["C", 1.0, 0.5, 0.175], ["C", 0.1667, 0.8333, 0.175], ["C", 0.0, 0.0, 0.175], ["C", 0.1667, 0.3333, 0.175], ["C", 0.3333, 0.6667, 0.175], ["C", 0.3333, 0.1667, 0.175], ["C", 0.5, 0.5, 0.175], ["C", 0.6667, 0.8333, 0.175], ["C", 0.5, 1.0, 0.175], ["C", 0.6667, 0.3333, 0.175], ["C", 0.8333, 0.6667, 0.175], ["C", 0.8333, 0.1667, 0.175], ["Si", 1.0, 0.5, 0.2156], ["Si", 0.1667, 0.8333, 0.2156], ["Si", 0.0, 0.0, 0.2156], ["Si", 0.1667, 0.3333, 0.2156], ["Si", 0.3333, 0.6667, 0.2156], ["Si", 0.3333, 0.1667, 0.2156], ["Si", 0.5, 0.5, 0.2156], ["Si", 0.6667, 0.8333, 0.2156], ["Si", 0.5, 1.0, 0.2156], ["Si", 0.6667, 0.3333, 0.2156], ["Si", 0.8333, 0.6667, 0.2156], ["Si", 0.8333, 0.1667, 0.2156], ["C", 0.1667, 0.6667, 0.2291], ["C", 0.3333, 0.0, 0.2291], ["C", 0.1667, 0.1667, 0.2291], ["C", 0.3333, 0.5, 0.2291], ["C", 0.5, 0.8333, 0.2291], ["C", 0.5, 0.3333, 0.2291], ["C", 0.6667, 0.6667, 0.2291], ["C", 0.8333, 0.0, 0.2291], ["C", 0.6667, 0.1667, 0.2291], ["C", 0.8333, 0.5, 0.2291], ["C", 0.0, 0.8333, 0.2291], ["C", 0.0, 0.3333, 0.2291], ["H", 0.1667, 0.6667, 0.252], ["H", 0.3333, 0.0, 0.252], ["H", 0.1667, 0.1667, 0.252], ["H", 0.3333, 0.5, 0.252], ["H", 0.5, 0.8333, 0.252], ["H", 0.5, 0.3333, 0.252], ["H", 0.6667, 0.6667, 0.252], ["H", 0.8333, 0.0, 0.252], ["H", 0.6667, 0.1667, 0.252], ["H", 0.8333, 0.5, 0.252], ["H", 0.0, 0.8333, 0.252], ["H", 0.0, 0.3333, 0.252], ["O", 0.4783, 0.852, 0.8589], ["Hf", 0.2979, 0.6888, 0.8833], ["O", 0.8388, 0.3635, 0.9189], ["O", 0.3362, 0.8401, 0.6673], ["Hf", 0.6683, 0.1854, 0.9387], ["O", 0.8377, 0.6728, 0.9665], ["O", 0.4895, 0.4994, 0.9657], ["Hf", 0.9548, 0.1955, 0.6533], ["O", 0.6485, 0.8494, 0.6229], ["O", 0.9835, 0.9898, 0.6227], ["O", 0.2067, 0.2191, 0.7362], ["O", 0.7342, 0.4449, 0.6857], ["Dy", 0.368, 0.4754, 0.8233], ["O", 0.1832, 0.8455, 0.9654], ["Hf", 0.5224, 0.0464, 0.8786], ["O", 0.5226, 0.3535, 0.7374], ["O", 0.3717, 0.8535, 0.7442], ["Hf", 0.0713, 0.0367, 0.8242], ["O", 0.4245, 0.1441, 0.8617], ["O", 0.6435, 0.1662, 0.7261], ["O", 0.2425, 0.589, 0.7958], ["O", 0.8343, 0.1808, 0.9639], ["Hf", 0.8808, 0.6531, 0.7078], ["Hf", 0.7111, 0.2666, 0.8073], ["O", 0.5003, 0.023, 0.9647], ["O", 0.1114, 0.1757, 0.6742], ["O", 0.341, 0.657, 0.9644], ["Hf", 0.7311, 0.863, 0.7035], ["O", 0.6813, 0.3432, 0.6217], ["O", 0.1344, 0.7089, 0.8603], ["O", 0.1771, 0.9589, 0.6742], ["Hf", 0.018, 0.3737, 0.9346], ["O", 0.8626, 0.9927, 0.8186], ["O", 0.3472, 0.878, 0.9035], ["O", 0.4016, 0.2411, 0.674], ["O", 0.5449, 0.1026, 0.6718], ["Hf", 0.9965, 0.8356, 0.6466], ["O", 0.4615, 0.4353, 0.8624], ["O", 0.209, 0.0553, 0.9137], ["O", 0.4627, 0.5159, 0.7789], ["O", 0.9268, 0.0018, 0.7264], ["Dy", 0.8075, 0.9575, 0.9275], ["O", 0.6553, 0.5281, 0.9151], ["O", 0.5155, 0.1638, 0.7826], ["O", 0.7945, 0.6117, 0.8598], ["O", 0.1132, 0.0058, 0.8647], ["O", 0.965, 0.3779, 0.6662], ["Hf", 0.5645, 0.2592, 0.7009], ["Hf", 0.3162, 0.3426, 0.6504], ["O", 0.875, 0.8211, 0.6807], ["Hf", 0.6406, 0.9151, 0.8284], ["O", 0.815, 0.8237, 0.8917], ["Hf", 0.5628, 0.0327, 0.7568], ["Hf", 0.6275, 0.6191, 0.8815], ["O", 0.143, 0.3084, 0.6226], ["O", 0.3236, 0.1702, 0.621], ["O", 0.8362, 0.5447, 0.744], ["O", 0.1835, 0.6353, 0.7042], ["Hf", 0.1189, 0.0596, 0.708], ["O", 0.6812, 0.3503, 0.965], ["Hf", 0.1941, 0.5997, 0.6605], ["Dy", 0.8377, 0.9773, 0.7684], ["O", 0.9934, 0.6562, 0.6687], ["Hf", 0.6598, 0.5413, 0.7578], ["O", 0.1743, 0.8632, 0.6218], ["Hf", 0.8457, 0.4633, 0.6481], ["Hf", 0.3056, 0.2223, 0.875], ["O", 0.7024, 0.6705, 0.7221], ["Hf", 0.1686, 0.1758, 0.9399], ["Hf", 0.3438, 0.19, 0.7584], ["O", 0.2835, 0.4849, 0.67], ["O", 0.9919, 0.4996, 0.9648], ["O", 0.658, 0.1177, 0.8404], ["O", 0.8244, 0.1663, 0.6206], ["O", 0.7524, 0.1373, 0.7829], ["O", 0.7658, 0.7473, 0.7799], ["O", 0.3203, 0.1541, 0.9654], ["O", 0.6739, 0.8447, 0.9634], ["O", 0.1904, 0.532, 0.9146], ["Hf", 0.8266, 0.5481, 0.9349], ["O", 0.646, 0.8944, 0.7421], ["O", 0.7797, 0.0338, 0.6738], ["Hf", 0.319, 0.9827, 0.9369], ["O", 0.0664, 0.83, 0.7218], ["O", 0.9151, 0.413, 0.8201], ["O", 0.9835, 0.6943, 0.9111], ["O", 0.4709, 0.4744, 0.6232], ["O", 0.9991, 0.0143, 0.9638], ["Hf", 0.2531, 0.8392, 0.7087], ["Hf", 0.3806, 0.5375, 0.9363], ["O", 0.1821, 0.0832, 0.7885], ["O", 0.3339, 0.0694, 0.7252], ["O", 0.6188, 0.7067, 0.8365], ["O", 0.2355, 0.5359, 0.8514], ["O", 0.6781, 0.0529, 0.908], ["O", 0.4739, 0.6647, 0.9017], ["O", 0.5446, 0.7861, 0.6842], ["O", 0.8471, 0.6568, 0.623], ["O", 0.0188, 0.5211, 0.6209], ["O", 0.6986, 0.4691, 0.8003], ["Dy", 0.4051, 0.6795, 0.7619], ["O", 0.1718, 0.3518, 0.9644], ["Hf", 0.5735, 0.925, 0.654], ["Hf", 0.7744, 0.6672, 0.8181], ["Hf", 0.9859, 0.7867, 0.8745], ["O", 0.5011, 0.1547, 0.9155], ["O", 0.2122, 0.2478, 0.8384], ["O", 0.3201, 0.6697, 0.6234], ["O", 0.0031, 0.1863, 0.9199], ["Hf", 0.3588, 0.0435, 0.6493], ["O", 0.4849, 0.9996, 0.6204], ["Hf", 0.1085, 0.5758, 0.8261], ["O", 0.5349, 0.8586, 0.7934], ["O", 0.3084, 0.3415, 0.9139], ["O", 0.9845, 0.8076, 0.8258]]}, "structure_after_r2scan": {"lattice_angstrom": [[9.228, 5.328, 0.0], [-9.228, 5.328, 0.0], [0.0, 0.0, 46.723]], "sites_fractional": [["Si", 0.0039, 0.5034, 0.5856], ["Si", 0.1676, 0.8365, 0.5861], ["Si", 0.9941, 0.9969, 0.5869], ["Si", 0.1601, 0.3278, 0.5868], ["Si", 0.3298, 0.6659, 0.5884], ["Si", 0.3304, 0.1663, 0.5855], ["Si", 0.4934, 0.4949, 0.5884], ["Si", 0.6616, 0.8339, 0.588], ["Si", 0.4964, 0.9974, 0.5852], ["Si", 0.6658, 0.3319, 0.5864], ["Si", 0.8315, 0.6615, 0.5869], ["Si", 0.829, 0.1648, 0.5857], ["C", 0.1678, 0.67, 0.573], ["C", 0.3321, 0.0011, 0.5724], ["C", 0.1622, 0.1634, 0.5732], ["C", 0.3285, 0.4975, 0.5744], ["C", 0.4961, 0.8303, 0.5732], ["C", 0.4988, 0.3328, 0.5734], ["C", 0.6634, 0.6645, 0.5756], ["C", 0.8298, 0.998, 0.5732], ["C", 0.6633, 0.1648, 0.5728], ["C", 0.8331, 0.4983, 0.5728], ["C", 0.997, 0.8314, 0.5736], ["C", 0.9978, 0.3327, 0.5731], ["Si", 0.1673, 0.6676, 0.5327], ["Si", 0.3331, 0.0001, 0.5323], ["Si", 0.1656, 0.1659, 0.5327], ["Si", 0.3324, 0.4996, 0.5334], ["Si", 0.4991, 0.8323, 0.5329], ["Si", 0.4999, 0.3334, 0.5329], ["Si", 0.6658, 0.6661, 0.5337], ["Si", 0.8326, 0.9993, 0.5329], ["Si", 0.666, 0.1663, 0.5325], ["Si", 0.8334, 0.4997, 0.5326], ["Si", 0.9993, 0.8328, 0.5329], ["Si", 0.9999, 0.3332, 0.5327], ["C", 0.1667, 0.5, 0.5193], ["C", 0.3333, 0.8333, 0.5193], ["C", 0.1667, 1.0, 0.5193], ["C", 0.3333, 0.3333, 0.5193], ["C", 0.5, 0.6667, 0.5193], ["C", 0.5, 0.1667, 0.5193], ["C", 0.6667, 0.5, 0.5193], ["C", 0.8333, 0.8333, 0.5193], ["C", 0.6667, 1.0, 0.5193], ["C", 0.8333, 0.3333, 0.5193], ["C", 0.0, 0.6667, 0.5193], ["C", 0.0, 0.1667, 0.5193], ["Si", 0.1667, 0.5, 0.4787], ["Si", 0.3333, 0.8333, 0.4787], ["Si", 0.1667, 1.0, 0.4787], ["Si", 0.3333, 0.3333, 0.4787], ["Si", 0.5, 0.6667, 0.4787], ["Si", 0.5, 0.1667, 0.4787], ["Si", 0.6667, 0.5, 0.4787], ["Si", 0.8333, 0.8333, 0.4787], ["Si", 0.6667, 1.0, 0.4787], ["Si", 0.8333, 0.3333, 0.4787], ["Si", 0.0, 0.6667, 0.4787], ["Si", 0.0, 0.1667, 0.4787], ["C", 0.1667, 0.6667, 0.4652], ["C", 0.3333, 0.0, 0.4652], ["C", 0.1667, 0.1667, 0.4652], ["C", 0.3333, 0.5, 0.4652], ["C", 0.5, 0.8333, 0.4652], ["C", 0.5, 0.3333, 0.4652], ["C", 0.6667, 0.6667, 0.4652], ["C", 0.8333, 0.0, 0.4652], ["C", 0.6667, 0.1667, 0.4652], ["C", 0.8333, 0.5, 0.4652], ["C", 0.0, 0.8333, 0.4652], ["C", 0.0, 0.3333, 0.4652], ["Si", 0.1667, 0.6667, 0.4248], ["Si", 0.3333, 0.0, 0.4248], ["Si", 0.1667, 0.1667, 0.4248], ["Si", 0.3333, 0.5, 0.4248], ["Si", 0.5, 0.8333, 0.4248], ["Si", 0.5, 0.3333, 0.4248], ["Si", 0.6667, 0.6667, 0.4248], ["Si", 0.8333, 0.0, 0.4248], ["Si", 0.6667, 0.1667, 0.4248], ["Si", 0.8333, 0.5, 0.4248], ["Si", 0.0, 0.8333, 0.4248], ["Si", 0.0, 0.3333, 0.4248], ["C", 1.0, 0.5, 0.4115], ["C", 0.1667, 0.8333, 0.4115], ["C", 0.0, 0.0, 0.4115], ["C", 0.1667, 0.3333, 0.4115], ["C", 0.3333, 0.6667, 0.4115], ["C", 0.3333, 0.1667, 0.4115], ["C", 0.5, 0.5, 0.4115], ["C", 0.6667, 0.8333, 0.4115], ["C", 0.5, 1.0, 0.4115], ["C", 0.6667, 0.3333, 0.4115], ["C", 0.8333, 0.6667, 0.4115], ["C", 0.8333, 0.1667, 0.4115], ["Si", 1.0, 0.5, 0.371], ["Si", 0.1667, 0.8333, 0.371], ["Si", 0.0, 0.0, 0.371], ["Si", 0.1667, 0.3333, 0.371], ["Si", 0.3333, 0.6667, 0.371], ["Si", 0.3333, 0.1667, 0.371], ["Si", 0.5, 0.5, 0.371], ["Si", 0.6667, 0.8333, 0.371], ["Si", 0.5, 1.0, 0.371], ["Si", 0.6667, 0.3333, 0.371], ["Si", 0.8333, 0.6667, 0.371], ["Si", 0.8333, 0.1667, 0.371], ["C", 0.1667, 0.6667, 0.3575], ["C", 0.3333, 0.0, 0.3575], ["C", 0.1667, 0.1667, 0.3575], ["C", 0.3333, 0.5, 0.3575], ["C", 0.5, 0.8333, 0.3575], ["C", 0.5, 0.3333, 0.3575], ["C", 0.6667, 0.6667, 0.3575], ["C", 0.8333, 0.0, 0.3575], ["C", 0.6667, 0.1667, 0.3575], ["C", 0.8333, 0.5, 0.3575], ["C", 0.0, 0.8333, 0.3575], ["C", 0.0, 0.3333, 0.3575], ["H", 0.1667, 0.6667, 0.3346], ["H", 0.3333, 0.0, 0.3346], ["H", 0.1667, 0.1667, 0.3346], ["H", 0.3333, 0.5, 0.3346], ["H", 0.5, 0.8333, 0.3346], ["H", 0.5, 0.3333, 0.3346], ["H", 0.6667, 0.6667, 0.3346], ["H", 0.8333, 0.0, 0.3346], ["H", 0.6667, 0.1667, 0.3346], ["H", 0.8333, 0.5, 0.3346], ["H", 0.0, 0.8333, 0.3346], ["H", 0.0, 0.3333, 0.3346], ["Si", 0.0008, 0.5022, 1.0], ["Si", 0.1686, 0.8333, 0.0001], ["Si", 0.9989, 0.9997, 0.9993], ["Si", 0.1706, 0.338, 0.001], ["Si", 0.336, 0.6662, 0.9989], ["Si", 0.3346, 0.1647, 0.0007], ["Si", 0.5018, 0.5005, 0.0003], ["Si", 0.6677, 0.8341, 0.998], ["Si", 0.5008, 0.0013, 0.0005], ["Si", 0.6704, 0.3376, 0.0001], ["Si", 0.8348, 0.6692, 0.0006], ["Si", 0.8353, 0.1675, 0.9997], ["C", 0.1686, 0.6665, 0.0128], ["C", 0.3347, 0.9999, 0.014], ["C", 0.1675, 0.168, 0.0127], ["C", 0.3355, 0.5012, 0.014], ["C", 0.5012, 0.8345, 0.0124], ["C", 0.5014, 0.3329, 0.013], ["C", 0.6674, 0.6683, 0.0131], ["C", 0.8339, 0.0008, 0.0128], ["C", 0.6689, 0.1685, 0.013], ["C", 0.8355, 0.5023, 0.0138], ["C", 0.0024, 0.8359, 0.0131], ["C", 0.0016, 0.3347, 0.0129], ["Si", 0.1671, 0.6665, 0.0535], ["Si", 0.3336, 0.9997, 0.0541], ["Si", 0.1666, 0.1667, 0.0537], ["Si", 0.3337, 0.5003, 0.054], ["Si", 0.5001, 0.8332, 0.0533], ["Si", 0.5003, 0.3331, 0.0538], ["Si", 0.6666, 0.6672, 0.0536], ["Si", 0.8331, 0.9997, 0.0535], ["Si", 0.667, 0.1667, 0.0537], ["Si", 0.8337, 0.5003, 0.054], ["Si", 0.0004, 0.8339, 0.0537], ["Si", 0.0002, 0.3334, 0.0538], ["C", 0.1667, 0.5, 0.0672], ["C", 0.3333, 0.8333, 0.0672], ["C", 0.1667, 1.0, 0.0672], ["C", 0.3333, 0.3333, 0.0672], ["C", 0.5, 0.6667, 0.0672], ["C", 0.5, 0.1667, 0.0672], ["C", 0.6667, 0.5, 0.0672], ["C", 0.8333, 0.8333, 0.0672], ["C", 0.6667, 1.0, 0.0672], ["C", 0.8333, 0.3333, 0.0672], ["C", 0.0, 0.6667, 0.0672], ["C", 0.0, 0.1667, 0.0672], ["Si", 0.1667, 0.5, 0.1078], ["Si", 0.3333, 0.8333, 0.1078], ["Si", 0.1667, 1.0, 0.1078], ["Si", 0.3333, 0.3333, 0.1078], ["Si", 0.5, 0.6667, 0.1078], ["Si", 0.5, 0.1667, 0.1078], ["Si", 0.6667, 0.5, 0.1078], ["Si", 0.8333, 0.8333, 0.1078], ["Si", 0.6667, 1.0, 0.1078], ["Si", 0.8333, 0.3333, 0.1078], ["Si", 0.0, 0.6667, 0.1078], ["Si", 0.0, 0.1667, 0.1078], ["C", 0.1667, 0.6667, 0.1213], ["C", 0.3333, 0.0, 0.1213], ["C", 0.1667, 0.1667, 0.1213], ["C", 0.3333, 0.5, 0.1213], ["C", 0.5, 0.8333, 0.1213], ["C", 0.5, 0.3333, 0.1213], ["C", 0.6667, 0.6667, 0.1213], ["C", 0.8333, 0.0, 0.1213], ["C", 0.6667, 0.1667, 0.1213], ["C", 0.8333, 0.5, 0.1213], ["C", 0.0, 0.8333, 0.1213], ["C", 0.0, 0.3333, 0.1213], ["Si", 0.1667, 0.6667, 0.1617], ["Si", 0.3333, 0.0, 0.1617], ["Si", 0.1667, 0.1667, 0.1617], ["Si", 0.3333, 0.5, 0.1617], ["Si", 0.5, 0.8333, 0.1617], ["Si", 0.5, 0.3333, 0.1617], ["Si", 0.6667, 0.6667, 0.1617], ["Si", 0.8333, 0.0, 0.1617], ["Si", 0.6667, 0.1667, 0.1617], ["Si", 0.8333, 0.5, 0.1617], ["Si", 0.0, 0.8333, 0.1617], ["Si", 0.0, 0.3333, 0.1617], ["C", 1.0, 0.5, 0.175], ["C", 0.1667, 0.8333, 0.175], ["C", 0.0, 0.0, 0.175], ["C", 0.1667, 0.3333, 0.175], ["C", 0.3333, 0.6667, 0.175], ["C", 0.3333, 0.1667, 0.175], ["C", 0.5, 0.5, 0.175], ["C", 0.6667, 0.8333, 0.175], ["C", 0.5, 1.0, 0.175], ["C", 0.6667, 0.3333, 0.175], ["C", 0.8333, 0.6667, 0.175], ["C", 0.8333, 0.1667, 0.175], ["Si", 1.0, 0.5, 0.2156], ["Si", 0.1667, 0.8333, 0.2156], ["Si", 0.0, 0.0, 0.2156], ["Si", 0.1667, 0.3333, 0.2156], ["Si", 0.3333, 0.6667, 0.2156], ["Si", 0.3333, 0.1667, 0.2156], ["Si", 0.5, 0.5, 0.2156], ["Si", 0.6667, 0.8333, 0.2156], ["Si", 0.5, 1.0, 0.2156], ["Si", 0.6667, 0.3333, 0.2156], ["Si", 0.8333, 0.6667, 0.2156], ["Si", 0.8333, 0.1667, 0.2156], ["C", 0.1667, 0.6667, 0.2291], ["C", 0.3333, 0.0, 0.2291], ["C", 0.1667, 0.1667, 0.2291], ["C", 0.3333, 0.5, 0.2291], ["C", 0.5, 0.8333, 0.2291], ["C", 0.5, 0.3333, 0.2291], ["C", 0.6667, 0.6667, 0.2291], ["C", 0.8333, 0.0, 0.2291], ["C", 0.6667, 0.1667, 0.2291], ["C", 0.8333, 0.5, 0.2291], ["C", 0.0, 0.8333, 0.2291], ["C", 0.0, 0.3333, 0.2291], ["H", 0.1667, 0.6667, 0.252], ["H", 0.3333, 0.0, 0.252], ["H", 0.1667, 0.1667, 0.252], ["H", 0.3333, 0.5, 0.252], ["H", 0.5, 0.8333, 0.252], ["H", 0.5, 0.3333, 0.252], ["H", 0.6667, 0.6667, 0.252], ["H", 0.8333, 0.0, 0.252], ["H", 0.6667, 0.1667, 0.252], ["H", 0.8333, 0.5, 0.252], ["H", 0.0, 0.8333, 0.252], ["H", 0.0, 0.3333, 0.252], ["O", 0.4826, 0.8366, 0.8597], ["Hf", 0.302, 0.6758, 0.8837], ["O", 0.8419, 0.3547, 0.9188], ["O", 0.3405, 0.8344, 0.6677], ["Hf", 0.6694, 0.1792, 0.9389], ["O", 0.8403, 0.6695, 0.966], ["O", 0.493, 0.4946, 0.9656], ["Hf", 0.9565, 0.1893, 0.6531], ["O", 0.6505, 0.8457, 0.6225], ["O", 0.984, 0.9859, 0.6225], ["O", 0.2146, 0.213, 0.7355], ["O", 0.7367, 0.4374, 0.6854], ["Dy", 0.3783, 0.4638, 0.8244], ["O", 0.1825, 0.8392, 0.9654], ["Hf", 0.5264, 0.0315, 0.8789], ["O", 0.5303, 0.3454, 0.737], ["O", 0.3796, 0.8402, 0.7439], ["Hf", 0.0782, 0.0269, 0.8243], ["O", 0.43, 0.1291, 0.8612], ["O", 0.6464, 0.1553, 0.725], ["O", 0.2583, 0.583, 0.7972], ["O", 0.8369, 0.1757, 0.9637], ["Hf", 0.8894, 0.6456, 0.7071], ["Hf", 0.7186, 0.2512, 0.8074], ["O", 0.5014, 0.0173, 0.9647], ["O", 0.1127, 0.1676, 0.674], ["O", 0.3416, 0.6522, 0.9643], ["Hf", 0.7354, 0.8542, 0.7032], ["O", 0.6805, 0.3395, 0.6212], ["O", 0.1407, 0.6949, 0.8597], ["O", 0.1791, 0.9519, 0.6739], ["Hf", 0.0185, 0.362, 0.9349], ["O", 0.8697, 0.9842, 0.8191], ["O", 0.3489, 0.8652, 0.9037], ["O", 0.4039, 0.2352, 0.6741], ["O", 0.5484, 0.0971, 0.6711], ["Hf", 0.998, 0.8309, 0.6459], ["O", 0.4731, 0.4205, 0.863], ["O", 0.2096, 0.0438, 0.914], ["O", 0.4686, 0.4978, 0.7793], ["O", 0.9313, 0.9936, 0.7264], ["Dy", 0.812, 0.9497, 0.9281], ["O", 0.6672, 0.5147, 0.9152], ["O", 0.5234, 0.1538, 0.7825], ["O", 0.8028, 0.6009, 0.86], ["O", 0.123, 0.9942, 0.8645], ["O", 0.9655, 0.3715, 0.6654], ["Hf", 0.5679, 0.2517, 0.7004], ["Hf", 0.3173, 0.3377, 0.6501], ["O", 0.8783, 0.8125, 0.6807], ["Hf", 0.6492, 0.9002, 0.83], ["O", 0.8214, 0.814, 0.8917], ["Hf", 0.5691, 0.0253, 0.756], ["Hf", 0.635, 0.6047, 0.8825], ["O", 0.1442, 0.3041, 0.6224], ["O", 0.3254, 0.166, 0.621], ["O", 0.8453, 0.5342, 0.743], ["O", 0.1726, 0.6269, 0.7032], ["Hf", 0.1227, 0.0525, 0.7077], ["O", 0.6837, 0.3445, 0.9648], ["Hf", 0.1908, 0.5935, 0.6595], ["Dy", 0.8415, 0.9662, 0.7687], ["O", 0.9941, 0.6498, 0.6673], ["Hf", 0.6715, 0.5309, 0.7576], ["O", 0.1756, 0.8593, 0.6215], ["Hf", 0.8449, 0.4559, 0.6474], ["Hf", 0.3137, 0.2087, 0.8756], ["O", 0.7113, 0.663, 0.7225], ["Hf", 0.1719, 0.1671, 0.9399], ["Hf", 0.3499, 0.1855, 0.7582], ["O", 0.2803, 0.4787, 0.6692], ["O", 0.9935, 0.4948, 0.9645], ["O", 0.6637, 0.1017, 0.8405], ["O", 0.8271, 0.1642, 0.6206], ["O", 0.7619, 0.1307, 0.7815], ["O", 0.7681, 0.7345, 0.7804], ["O", 0.3222, 0.1479, 0.9653], ["O", 0.6739, 0.8406, 0.9634], ["O", 0.1916, 0.5195, 0.9147], ["Hf", 0.8398, 0.5431, 0.9359], ["O", 0.6518, 0.8853, 0.7421], ["O", 0.7819, 0.0247, 0.6735], ["Hf", 0.3205, 0.9714, 0.937], ["O", 0.0718, 0.8245, 0.7215], ["O", 0.9244, 0.3954, 0.8197], ["O", 0.9955, 0.6872, 0.9112], ["O", 0.4696, 0.471, 0.623], ["O", 0.9993, 0.0086, 0.9638], ["Hf", 0.259, 0.831, 0.709], ["Hf", 0.3799, 0.528, 0.9369], ["O", 0.1852, 0.0737, 0.7881], ["O", 0.341, 0.0613, 0.7257], ["O", 0.6235, 0.6904, 0.837], ["O", 0.2404, 0.5183, 0.8524], ["O", 0.683, 0.0452, 0.9084], ["O", 0.4788, 0.6498, 0.9019], ["O", 0.5498, 0.7762, 0.6837], ["O", 0.8485, 0.6536, 0.6224], ["O", 0.0193, 0.5165, 0.6206], ["O", 0.7119, 0.4589, 0.8], ["Dy", 0.4213, 0.6735, 0.7638], ["O", 0.1747, 0.3457, 0.9642], ["Hf", 0.5749, 0.9168, 0.6538], ["Hf", 0.7818, 0.6538, 0.8184], ["Hf", 0.9919, 0.7763, 0.8748], ["O", 0.5017, 0.143, 0.9151], ["O", 0.2235, 0.237, 0.8387], ["O", 0.3208, 0.6672, 0.6232], ["O", 0.0058, 0.1775, 0.9197], ["Hf", 0.361, 0.0386, 0.649], ["O", 0.4857, 0.9941, 0.6204], ["Hf", 0.1165, 0.5584, 0.8269], ["O", 0.5522, 0.8514, 0.7942], ["O", 0.3127, 0.3313, 0.9141], ["O", 0.9899, 0.7993, 0.8257]]}, "definitions": "The barrier for holes is the channel's valence edge less the insulator's, and that for electrons is the insulator's conduction edge less the channel's. By our own rule, the glass's valence edge passes over one filled level for every 20 anions, which in oxides usually puts it 0.2 to 0.7 eV under the highest, and with nitrogen can put it further. Its conduction edge passes over up to as many empty levels that are spread over fewer than ten atoms.", "run_times": ["r²SCAN and HSE06 on the channel's crystal in our DFT code (8 atoms): 8 s on 16 vCPUs (Intel Xeon).", "melt, quench and vibrations of the glass with PET-MAD, 6 runs (103 atoms): 875 to 1,876 s each on 4 vCPUs (AMD EPYC, Intel Xeon).", "r²SCAN relaxation of the glass in our DFT code, 6 runs (103 atoms): 170 to 494 s each on 16 vCPUs (AMD EPYC, Intel Xeon).", "levels of the glass in our DFT code, once with HSE06 and twice with dielectric-dependent PBE0, 6 runs (103 atoms): 437 to 1,045 s each on 16 vCPUs (AMD EPYC, Intel Xeon).", "melt and quench of the insulator on the channel with PET-MAD, 10 runs (283 atoms): 906 to 2,776 s each on 16 vCPUs (AMD EPYC, Intel Xeon).", "r²SCAN relaxation of the stack in our DFT code, 10 runs (379 atoms): 238 to 1,894 s each on 16 vCPUs (AMD EPYC, Intel Xeon)."]}